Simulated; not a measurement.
{"formula": "CaO", "space_group": "Fm-3m", "property": "doping limits", "method": {"name": "r²SCAN supercells of the charged native defects, at one k-point, corrected for their size, and set against HSE06's band edges", "program": "VASP 6.6.1, with our DFT code for the band edges and the permittivity, and pydefect 0.10.1 for the correction", "known_error": "Where two crystals' limits differed by 0.75 eV or more, the one with the lower value had reached the higher measured carrier density in 26 of 26 p-type pairs, mostly against three oxides, and 36 of 47 n-type ones, and in wide gaps the limits can be too hopeful by 0.7 eV or more."}, "notes": ["The limits are from vacancies of Ca and O; interstitial Ca and O; the antisites O on Ca and Ca on O. Net charges are in brackets, with any spin. With its electrons paired, each is taken at its usual charges, or, if it has none, at growing charges of both signs, up to one that is too great for it, and beyond 4 only as far as its ions' full charges lead. Unpaired electrons are tried where one of those states has a level for them. A listed state needn't be the defect's stable one anywhere in the gap, and at a high charge may include carriers that the host traps beside it. The supercell has 54 atoms, and its images lie 10.2 Å apart. There, at one mean-value k-point, away from Γ, VASP relaxed 29 defect structures with PBEsol, and then, with r²SCAN, each defect's best at each charge that it held. A relaxation stops, often at its first step in the second functional, once it is predicted to gain under 4 meV more in the first or 8 meV in the second, and that gain is counted. One that runs out of steps may have up to 50 meV left. The size correction (after Kumagai and Oba) uses a static permittivity of 14.0.", "A limit is the Fermi level at which the first of these native defects costs nothing, and says nothing of whether a dopant dissolves or is shallow.", "The remaining notes are on the crystal's structure and ground state.", "The gap in r²SCAN is typically 20 to 30% too narrow, by our tests."], "caution": "Some of these results are doubtful; see the notes after them.", "structure": {"cell": {"a": 4.795}, "sites": [["Ca", "4a", 0, 0, 0], ["O", "4b", 0.5, 0.5, 0.5]], "relaxed_in": "r²SCAN", "starting_structure": "a measured one from the Crystallography Open Database"}, "values": {"host_band_gap_eV": 5.31, "p_type_limit_above_valence_band_eV": -0.1, "n_type_limit_below_conduction_band_eV": -0.37, "growth_for_these_limits": "the best for each doping", "are_only_lower_bounds": true}, "ground_state": {"method": "r²SCAN", "program": "our DFT code", "energy_above_hull_meV_per_atom": 0, "magnetic_order": "none"}, "notes_on_the_results": {"notes": ["Aligned by the mean electrostatic potential, HSE06's valence-band top lies 0.72 eV below r²SCAN's, and its conduction-band bottom 0.40 eV above r²SCAN's, whose gap is 4.19 eV with the supercell's settings. The chemical potentials are bounded by the crystal's competing phases, calculated in our DFT code with r²SCAN at 0 K, and by O₂ at 1000 K and 1 bar, with free energies from CODATA and the NIST-JANAF tables. Any lower form of its own formula is ignored.", "p-type limit: −0.10 eV, counted from the valence-band top into the gap, and so inside the band. Only with the Fermi level there would the O vacancy (2+) cost nothing. In a gap this wide, the error in that edge leaves it open whether p-type doping is hindered. This is in the growth that favours p-type doping most, with chemical potentials, counted from the elements at 0 K, of −5.34 eV for Ca and −1.10 eV for O, in equilibrium with O₂ gas at 1000 K and 1 bar.", "In that growth, with the Fermi level at the valence-band top, the formation energies, in the order in which the donors would pin it, are 0.21 eV for the O vacancy (2+), 5.74 eV for Ca on O (4+), 4.23 eV for interstitial Ca (2+), 2.33 eV for the O vacancy (+, spin 1/2), 7.25 eV for Ca on O (3+, spin 1/2), 10.06 eV for Ca on O (2+) and 14.49 eV for Ca on O (+, spin 1/2). Around the O vacancy (2+), its 6 nearest Ca (at first 2.40 Å away) move about 0.15 Å outwards.", "n-type limit: −0.37 eV, counted from the conduction-band bottom into the gap, and so inside the band. Only with the Fermi level there would the Ca vacancy (2−) cost nothing. In a gap this wide, the error in that edge leaves it open whether n-type doping is hindered. This is in the growth that favours n-type doping most, with chemical potentials, counted from the elements at 0 K, of 0.00 eV for Ca and −6.44 eV for O, in equilibrium with elemental Ca.", "In that growth, with the Fermi level at the conduction-band bottom, the formation energies, in the order in which the acceptors would pin it, are 0.74 eV for the Ca vacancy (2−), 6.65 eV for O on Ca (4−), 4.15 eV for interstitial O (2−), 7.01 eV for O on Ca (3−, spin 1/2), 11.62 eV for Ca on O (4−), 10.70 eV for Ca on O (3−, spin 1/2), 7.94 eV for O on Ca (2−), 8.64 eV for Ca on O (2−), 5.56 eV for the Ca vacancy (−, spin 1/2), 6.35 eV for interstitial O (−, spin 1/2), 8.81 eV for Ca on O (−, spin 1/2) and 11.55 eV for O on Ca (−, spin 1/2). Where a defect costs more at a greater charge, by these energies it never takes that charge with the Fermi level in the gap. Around the Ca vacancy (2−), its 6 nearest O (at first 2.40 Å away) move about 0.15 Å outwards.", "HSE06 often falls short in a gap this wide. DD-RSH-CAM, a hybrid whose exact exchange follows the crystal's screening in r²SCAN, puts the band edges 7.1 eV apart, by our DFT code and without spin–orbit coupling. In oxides that is often 0.5 eV or more too wide. With its edges in place of HSE06's, the same defects would give a p-type limit of 0.97 eV and an n-type limit of 0.30 eV. In our tests on four oxides and nitrides, published n-type limits lay within about 0.2 eV of DD-RSH-CAM's, and three p-type ones between the two hybrids'.", "O on Ca (2+) and O on Ca (+) are left out, since each doesn't hold that charge here, and takes electrons from the valence band or from distant atoms. Whether a defect holds a charge was tested only in PBEsol or r²SCAN, so a state that is left out might be held with the Fermi level between r²SCAN's band edge and HSE06's. The p-type limit lies beyond r²SCAN's own band edge, so such a state could pin the Fermi level sooner. A hole or an electron in a wide orbital that is made of a band's own states is taken to move with that band's edge from r²SCAN to HSE06. The formation energies above include that change, which is 0.72 eV for the Ca vacancy (−, spin 1/2) and 0.40 eV for Ca on O (−, spin 1/2).", "A self-trapped hole in the perfect crystal, which isn't counted here, costs nothing with the Fermi level 0.18 eV above the valence-band top, so by this method it pins the Fermi level there first."]}, "run_times": {"this_property": ["Our DFT code, r²SCAN single point (2 atoms, 7×7×7 k-mesh): 4 s on 4 vCPUs (Intel Xeon).", "Our DFT code, HSE06 single point (2 atoms, 6×6×6 k-mesh): 2 s on 16 vCPUs (Intel Xeon).", "Our DFT code, r²SCAN single point with band energies (2 atoms, 9×9×9 k-mesh, bands at 4 k-points): 4 s on 4 vCPUs (Intel Xeon).", "Our DFT code, r²SCAN DFPT Γ-point phonons, permittivity and Born charges with their ground state (2 atoms, 7×7×7 k-mesh, 7×7×7 k-mesh for the density and further k-points of its own for the field's response): 7 s on 4 vCPUs (Intel Xeon).", "pydefect, finite-size charge corrections, 48 runs: 2 to 3 s each on 4 vCPUs, summing to 1.9 min.", "Our DFT code, r²SCAN DFPT permittivity and Born charges with their ground state (2 atoms, 7×7×7 k-mesh, 7×7×7 k-mesh for the density and further k-points of its own for the field's response): 5 s on 4 vCPUs (AMD EPYC).", "Our DFT code, RPA@r²SCAN dielectric matrix at one q-point with its ground state (2 atoms, 16 k-points, 247 empty bands, 150 eV screening cutoff): 2 s on 4 vCPUs (AMD EPYC).", "Our DFT code, DD-RSH-CAM single point (2 atoms, 6×6×6 k-mesh): 3 s on 16 vCPUs (Intel Xeon).", "Its runs, timed or not, include those on the perfect crystal, and any on an element, but not those behind its hull of competing phases."]}}